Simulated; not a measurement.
{"formula": "EuThF6", "space_group": "Cmme", "property": "magnetic ordering temperature, exchange couplings and magnons", "method": {"name": "r²SCAN+U (U = 5.4 eV on Eu) linear response, with a classical Monte Carlo", "program": "The DFT code and UppASD 6.0.2", "known_error": "It gave 0.5 to 2.9 times the measured one, and came within a quarter for none."}, "notes": ["These values belong to the calculated collinear order, which may well not be the real one, and another order would have others.", "The spins are turned slightly, with all the electrons free to relax, and the energy is mapped on E = −Σ J e·e over pairs of unit vectors, so a positive J favours parallel spins.", "The Curie–Weiss temperature is much rougher than an ordering temperature, and can have the wrong sign where couplings compete.", "A coupling's neighbours are the number of such pairs that an atom of its first site has, on average.", "With the same couplings, quantum spins S would have mean-field and Curie–Weiss temperatures (S + 1)/S times as large as these classical ones.", "The model leaves out the spins' dipolar energy, which matters where they order at a few kelvin.", "With a U the couplings and magnons may still be too strong. Classical spins order too low, which can hide that in the temperature.", "The values leave out spin–orbit coupling.", "The remaining notes are on the crystal's structure and ground state.", "r²SCAN can make the volume of a compound of divalent Eu 5% too small.", "r²SCAN puts europium's filled 4f states too high, so the real gap may be much wider than r²SCAN's.", "With spin–orbit coupling a gap in r²SCAN is usually too narrow, so it needn't be nearer the real one than the gap without.", "r²SCAN can choose the wrong magnetic order, or give one to a crystal that really has none."], "caution": "Some of these results are doubtful; see the notes after them.", "structure": {"cell": {"a": 8.152, "b": 11.442, "c": 5.601}, "sites": [["Eu", "4g", 0, 0.25, 0.4689], ["Th", "4a", 0.25, 0, 0], ["F", "8m", 0, 0.0867, 0.1591], ["F", "16o", 0.1823, 0.1326, 0.7205]], "relaxed_in": "r²SCAN", "starting_structure": "a calculated one, made by putting other elements into a structure from the Materials Project or the Crystallography Open Database and relaxing it with the learned potential PET-OMat"}, "values": {"curie_temperature_K": 0.28, "mean_field_temperature_K": 1.0, "curie_weiss_temperature_K": 1.0, "model_keeps_the_order": true, "magnon_bandwidth_meV": 0.15, "mean_spins_with_what_they_induce_μB": {"Eu": 7.0}, "chief_couplings": [{"pair": "Eu–Eu", "distance_Å": 4.09, "neighbours": 2, "J_meV": 0.13}]}, "ground_state": {"method": "r²SCAN", "program": "dft", "energy_above_hull_meV_per_atom": 13, "magnetic_order": "ferromagnetic", "kind_of_order_is_decided_in_this_method": false}, "notes_on_the_results": {"notes": ["Europium's couplings are weak, so they can be sensitive to the PAW data, to the U, and to the orbitals on which that acts, which here are orthogonalised pseudo-atomic ones.", "In this calculation it is an insulator.", "All of one atom's couplings add up to: Eu +0.27 meV. The model fades them out between 7 and 14 Å, and each sum is of the faded ones, though the chief couplings are given whole.", "In the model this order is stable against every small turn, so no spiral, canting or other order lies lower.", "In one direction its order has next to no stiffness, since its layers or chains are hardly coupled or since couplings cancel, and a lone layer or chain of such spins never quite orders. So the Monte Carlo's figure is only an estimate: the temperature at which the order spreads across the finite sample that was simulated, or across one of its layers. Whether and where the real crystal orders would depend on its anisotropy and on quantum fluctuations, which are left out.", "The magnons are from linear spin-wave theory without anisotropy, and the long waves' energy doesn't go as the square of their wavevector, so no stiffness is given for them.", "The response is on a k-mesh of 80 points, with a smearing of 0.05 eV.", "The remaining notes are on the crystal's structure and ground state.", "The magnetic order is undecided, since the lowest states are too close to rank with confidence."]}, "run_times": {"this_property": ["r²SCAN+U single point (16 atoms, 75 k-points, spin-polarised, light settings): 30 s on 4 vCPUs (Intel Xeon).", "r²SCAN+U single point with exchange couplings (16 atoms, 80 k-points, spin-polarised): 6.3 min on 4 vCPUs (Intel Xeon).", "UppASD, classical Heisenberg Monte Carlo temperature scan with the model's ground state and spin waves (2 spins and 94 couplings per cell, supercells of some thousands of spins): 75 s on 2 vCPUs (AMD EPYC).", "Together these used 30 vCPU-minutes."]}}